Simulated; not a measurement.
{"material": "amorphous SiO₂/largely crystalline HfO₂ with an oxide layer of 75% Sm and 25% P", "family": "dipole layers between amorphous silica and largely crystalline hafnia", "design": {"dopant": "Sm", "codopant": "P", "share": 25}, "added_cations_1e14_per_cm2": {"P": 1.81, "Sm": 5.44}, "method": "Learned potentials made this structure. NEP89 quenched the two films, and PET-MAD relaxed them, and then, with every mass set to 25 u, melted the middle of the stack at 5000 K, held it at 3200 K for 4.5 ps, cooled it to 1400 K in 9 ps and then to 100 K, and relaxed it. r²SCAN in our DFT code at 500 eV (PAW, Γ point, dipole correction) then relaxed it for up to 12 steps, towards 0.12 eV/Å. Atoms tagged 0 stayed where the potentials put them, and those tagged 2 moved as one body. The undoped stacks' and crystalline oxides' values were calculated beforehand in our DFT code, with the same PAW files. A threshold shift is the vacuum step of a blank, which is the same stack with a layer of HfO₂, less this stack's. The learned potential is poor for open 4f shells, so it melted Y in place of Sm, and only the DFT relaxation tells the two apart. There Sm is trivalent, with its 4f electrons held in the core, so their levels are left out of the gap. In trials with P alone, no chain of bonds joined the silica to the hafnia in 3 of 16 cells. The shift of such a cell is that of two separate faces with the oxide between them, and not of a bonded gate stack.", "check_against_measurements": "This method missed its check: for six elements, differences between mean shifts were 0.32 V off, where 0.25 was allowed and predicting no change gives 0.44. That supports a large change's direction, and not its size. The other quantities are unchecked. No measured shift was compared for P. No measured shift was compared for Sm.", "limits": "There is no silicon channel, gate metal or fixed charge, and the layer was put at the interface by hand. The potentials have no explicit long-range electrostatics. PET-MAD's energies favour large dipoles more than r²SCAN's do, so it probably exaggerates differences between layers. The slab's free faces can set its gap. The melt's height is fixed by an assumed volume for each oxide, which the added thickness mostly repeats.", "note": "This is one small glass. Its step scatters from glass to glass by 0.6 to 1.2 V, depending on the layer, so only the mean of many is a prediction. A state's shares are as our DFT code divides it among the atoms, and another division would give other shares.", "caution": "Some of these results are doubtful; see the notes after them.", "zero_of_the_shifts": "The blank only adds HfO₂ to HfO₂, which should shift nothing, yet its vacuum step lies 0.26 ± 0.05 V from that of the stack with no layer, for an unknown cause. So the zero of these shifts is unsure by about that much, and those from the blank were mostly more negative than the measured ones.", "threshold_shift_of_all_cells_V": {"mean": -0.531, "standard_error": 0.08, "cells": 126, "mean_from_the_stack_with_no_layer": -0.278}, "r2SCAN": {"vacuum_step_hafnia_less_silica_eV": -0.505, "slab_gap_eV": 4.521, "highest_filled_state_shares": {"Si": 0.0, "O": 0.95, "Hf": 0.05, "Sm": 0.0, "P": 0.0}, "lowest_empty_state_shares": {"Si": 0.0, "O": 0.4, "Hf": 0.6, "Sm": 0.0, "P": 0.0}, "threshold_shift_V": -0.913, "largest_force_left_eV_per_angstrom": 0.275, "dopants": {"P": {"effective_coordination_number": 3.9, "oxygen_bond_angstrom": 1.535, "share_of_its_oxygens_on_Si": 0.12, "share_of_its_oxygens_on_Hf": 0.5}, "Sm": {"effective_coordination_number": 5.2, "oxygen_bond_angstrom": 2.314, "share_of_its_oxygens_on_Si": 0.52, "share_of_its_oxygens_on_Hf": 0.41}}, "Si_O_Si_bridges": 42, "oxygens_on_one_Si": 12, "O_O_bonds": 0}, "structure_from_the_learned_potentials": {"cell_angstrom": [10.5, 10.5, 30.0], "elements": "Si O O Si Si Si Si O O Si Si O Si O O O O O O Si O O Si O O O O Si O Si O Si O O O O O O Si O O O Si O Si O Si Si O Si O Si Si O O Si O O O O O O O Si O Si O O O O O O O O O Hf Hf Hf O O O Hf O Hf O Hf O Hf Hf Hf O O O Hf O O Hf Hf O O Hf Hf O O O Hf O O Hf O O Hf O O O O O Hf Hf O O Hf O O Hf O O Hf Hf O O O O O O O O O O O Hf O O O Sm P O O O Sm O O O Sm O O Sm P O O O O O Sm O Sm", "tags": "0001100000110101011101100110010111110111010011111000110111100100101010101212122222122221221121121121212111221112112121221122122221112112112111221111111111111111111111", "positions_angstrom": [[0.76, 0.581, 6.082], [4.452, 4.374, 8.248], [8.65, 3.185, 6.972], [0.946, 1.679, 11.722], [9.18, 3.426, 10.443], [4.683, 7.5, 6.782], [5.706, 1.906, 6.175], [0.191, 9.733, 6.789], [2.17, 0.05, 5.43], [8.631, 1.666, 6.382], [7.254, 7.186, 11.118], [6.168, 0.407, 13.857], [9.533, 9.768, 7.932], [10.33, 2.298, 10.716], [4.379, 6.017, 6.169], [7.66, 2.89, 10.311], [1.183, 1.844, 7.008], [3.932, 1.538, 9.822], [5.338, 5.38, 14.265], [7.776, 0.679, 13.802], [5.341, 3.475, 5.91], [5.436, 9.982, 9.557], [6.742, 6.018, 13.845], [3.704, 10.429, 7.685], [3.813, 7.754, 8.138], [2.317, 2.55, 11.757], [7.248, 6.829, 9.525], [9.352, 4.511, 7.575], [2.787, 3.875, 6.272], [0.328, 8.364, 15.252], [4.206, 8.718, 5.792], [9.301, 8.763, 12.646], [10.108, 9.88, 9.432], [2.839, 5.827, 15.877], [8.483, 0.489, 15.229], [6.391, 8.499, 11.425], [7.197, 1.58, 5.632], [4.021, 7.922, 10.684], [3.228, 4.442, 9.308], [6.68, 5.979, 12.102], [8.646, 0.603, 7.625], [4.035, 4.006, 10.664], [1.56, 3.396, 7.219], [2.054, 3.38, 8.764], [3.009, 7.494, 9.505], [4.971, 2.141, 12.205], [4.751, 0.735, 13.175], [3.77, 2.471, 11.116], [1.698, 8.411, 9.698], [7.62, 7.162, 7.931], [9.89, 1.242, 5.389], [4.726, 0.668, 8.715], [5.037, 9.162, 10.912], [0.434, 1.712, 13.269], [8.622, 8.436, 7.928], [0.765, 9.482, 10.483], [8.663, 7.549, 11.786], [4.425, 10.121, 12.038], [1.492, 0.325, 10.996], [9.582, 4.357, 9.171], [0.354, 4.46, 6.94], [0.211, 8.904, 11.882], [4.675, 0.869, 5.455], [4.265, 4.461, 6.624], [7.93, 2.236, 13.34], [3.661, 10.243, 6.06], [2.61, 5.918, 9.546], [8.454, 5.859, 7.346], [1.516, 9.296, 14.842], [5.608, 1.663, 7.792], [6.786, 7.452, 14.612], [6.298, 7.531, 7.044], [2.353, 4.957, 20.59], [6.52, 1.516, 24.608], [2.084, 8.488, 20.874], [5.082, 1.515, 23.083], [6.122, 1.376, 19.233], [10.338, 5.01, 23.078], [6.194, 10.264, 22.796], [8.965, 5.009, 24.547], [3.669, 6.77, 22.603], [10.332, 1.514, 23.08], [10.155, 3.271, 18.974], [5.08, 8.516, 23.088], [3.667, 10.268, 22.6], [7.668, 10.263, 24.181], [8.927, 3.255, 22.595], [3.366, 6.816, 20.463], [7.67, 6.763, 24.181], [7.671, 3.26, 24.179], [1.036, 4.39, 14.709], [10.074, 8.745, 16.642], [3.709, 8.52, 24.56], [0.926, 4.964, 19.13], [10.151, 4.988, 20.949], [8.92, 6.765, 22.596], [3.255, 10.207, 20.537], [8.639, 10.469, 20.539], [1.268, 8.515, 24.608], [7.503, 1.752, 20.791], [2.418, 6.765, 24.185], [8.89, 3.188, 20.495], [6.203, 3.263, 22.787], [0.268, 1.164, 17.006], [8.447, 10.137, 12.716], [0.94, 1.596, 18.961], [0.954, 3.262, 22.788], [6.526, 5.011, 24.608], [8.914, 0.141, 17.15], [8.0, 1.454, 18.353], [5.682, 0.906, 17.117], [2.419, 3.262, 24.182], [5.104, 3.152, 19.021], [1.807, 10.138, 19.003], [0.947, 6.764, 22.795], [4.688, 8.549, 20.846], [0.945, 10.266, 22.794], [8.754, 6.553, 20.492], [2.415, 10.266, 24.184], [8.961, 8.515, 24.551], [1.868, 6.847, 18.964], [5.947, 8.474, 18.798], [3.71, 1.515, 24.557], [3.676, 3.261, 22.599], [3.54, 3.222, 20.407], [6.195, 6.766, 22.797], [1.274, 5.012, 24.608], [10.332, 8.515, 23.08], [5.087, 5.012, 23.084], [4.501, 10.293, 18.817], [6.469, 6.337, 17.149], [9.778, 8.482, 20.929], [8.917, 10.265, 22.594], [7.756, 4.746, 20.068], [4.804, 1.403, 20.928], [6.521, 8.514, 24.611], [9.849, 6.728, 18.872], [7.496, 8.998, 17.44], [1.268, 1.518, 24.609], [6.84, 9.956, 19.876], [0.681, 8.467, 19.348], [9.778, 10.049, 18.96], [3.714, 5.014, 24.553], [8.961, 1.51, 24.553], [9.656, 3.658, 13.77], [1.382, 5.438, 15.768], [0.568, 6.735, 15.351], [9.568, 8.284, 14.179], [3.517, 1.009, 14.087], [1.677, 0.894, 15.15], [4.807, 5.102, 20.93], [4.74, 9.026, 16.77], [0.764, 4.989, 17.079], [8.222, 7.326, 16.328], [10.136, 1.444, 20.847], [3.163, 0.59, 16.779], [4.795, 6.832, 15.856], [4.464, 10.492, 17.193], [4.517, 6.936, 18.778], [8.031, 5.106, 14.236], [7.039, 7.206, 19.818], [2.179, 3.229, 18.769], [2.315, 1.539, 20.599], [5.948, 5.221, 19.033], [9.107, 4.305, 11.821], [6.79, 3.623, 12.053]]}, "structure_after_r2SCAN": {"cell_angstrom": [10.5, 10.5, 30.0], "elements": "Si O O Si Si Si Si O O Si Si O Si O O O O O O Si O O Si O O O O Si O Si O Si O O O O O O Si O O O Si O Si O Si Si O Si O Si Si O O Si O O O O O O O Si O Si O O O O O O O O O Hf Hf Hf O O O Hf O Hf O Hf O Hf Hf Hf O O O Hf O O Hf Hf O O Hf Hf O O O Hf O O Hf O O Hf O O O O O Hf Hf O O Hf O O Hf O O Hf Hf O O O O O O O O O O O Hf O O O Sm P O O O Sm O O O Sm O O Sm P O O O O O Sm O Sm", "tags": "0001100000110101011101100110010111110111010011111000110111100100101010101212122222122221221121121121212111221112112121221122122221112112112111221111111111111111111111", "positions_angstrom": [[0.76, 0.581, 6.082], [4.452, 4.374, 8.248], [8.65, 3.185, 6.972], [0.864, 1.608, 11.567], [9.124, 3.351, 10.368], [4.683, 7.5, 6.782], [5.706, 1.906, 6.175], [0.191, 9.733, 6.789], [2.17, 0.05, 5.43], [8.631, 1.666, 6.382], [7.35, 7.18, 11.069], [6.103, 0.181, 13.72], [9.533, 9.768, 7.932], [10.272, 2.202, 10.532], [4.379, 6.017, 6.169], [7.62, 2.836, 10.126], [1.183, 1.844, 7.008], [3.873, 1.511, 9.782], [5.526, 5.009, 13.96], [7.686, 0.543, 13.66], [5.341, 3.475, 5.91], [5.451, 9.98, 9.548], [6.838, 5.906, 13.724], [3.704, 10.429, 7.685], [3.813, 7.754, 8.138], [2.19, 2.556, 11.668], [7.244, 6.807, 9.491], [9.352, 4.511, 7.575], [2.787, 3.875, 6.272], [0.435, 7.973, 15.17], [4.206, 8.718, 5.792], [9.387, 8.674, 12.625], [10.122, 9.799, 9.428], [2.824, 5.289, 15.892], [8.404, 0.453, 15.089], [6.472, 8.482, 11.386], [7.197, 1.58, 5.632], [4.145, 7.781, 10.641], [3.239, 4.403, 9.318], [6.842, 5.935, 12.009], [8.646, 0.603, 7.625], [4.051, 3.919, 10.67], [1.56, 3.396, 7.219], [2.054, 3.38, 8.764], [3.055, 7.436, 9.512], [4.827, 1.978, 12.176], [4.668, 0.558, 13.115], [3.66, 2.389, 11.103], [1.759, 8.359, 9.721], [7.62, 7.162, 7.931], [9.89, 1.242, 5.389], [4.726, 0.668, 8.715], [5.089, 9.08, 10.867], [0.296, 1.505, 13.07], [8.622, 8.436, 7.928], [0.805, 9.43, 10.461], [8.797, 7.524, 11.646], [4.338, 9.954, 11.97], [1.534, 0.308, 10.85], [9.582, 4.357, 9.171], [0.354, 4.46, 6.94], [0.311, 8.916, 11.908], [4.675, 0.869, 5.455], [4.265, 4.461, 6.624], [7.734, 2.095, 13.165], [3.661, 10.243, 6.06], [2.632, 5.873, 9.567], [8.454, 5.859, 7.346], [1.619, 8.917, 14.757], [5.608, 1.663, 7.792], [6.65, 7.321, 14.442], [6.298, 7.531, 7.044], [2.044, 4.479, 20.344], [6.2, 1.038, 24.338], [1.771, 8.025, 20.552], [4.761, 1.037, 22.812], [5.844, 0.913, 19.085], [10.017, 4.532, 22.808], [5.874, 9.786, 22.526], [8.644, 4.531, 24.276], [3.348, 6.292, 22.333], [10.012, 1.036, 22.809], [9.891, 2.798, 18.706], [4.759, 8.038, 22.818], [3.346, 9.79, 22.33], [7.347, 9.785, 23.91], [8.606, 2.777, 22.325], [3.026, 6.365, 20.202], [7.35, 6.284, 23.911], [7.35, 2.782, 23.908], [1.172, 3.938, 14.5], [10.261, 8.222, 16.635], [3.388, 8.042, 24.29], [0.666, 4.424, 18.863], [9.842, 4.533, 20.643], [8.6, 6.287, 22.326], [2.976, 9.701, 20.271], [8.371, 9.983, 20.314], [0.948, 8.037, 24.337], [7.208, 1.242, 20.621], [2.097, 6.287, 23.915], [8.566, 2.698, 20.183], [5.883, 2.785, 22.517], [0.025, 0.779, 16.827], [8.464, 9.998, 12.662], [0.656, 1.081, 18.788], [0.633, 2.784, 22.517], [6.205, 4.533, 24.338], [8.614, -0.115, 16.999], [7.774, 1.191, 18.22], [5.525, 0.517, 16.942], [2.099, 2.784, 23.912], [4.768, 2.625, 18.778], [1.58, 9.67, 18.706], [0.626, 6.286, 22.524], [4.39, 8.093, 20.609], [0.624, 9.788, 22.524], [8.456, 6.089, 20.195], [2.095, 9.788, 23.914], [8.64, 8.036, 24.281], [1.491, 6.342, 18.718], [5.722, 7.985, 18.512], [3.39, 1.037, 24.287], [3.355, 2.783, 22.329], [3.238, 2.746, 20.163], [5.875, 6.287, 22.527], [0.953, 4.534, 24.338], [10.011, 8.037, 22.81], [4.766, 4.534, 22.814], [4.295, 9.817, 18.58], [6.2, 6.261, 17.008], [9.483, 8.008, 20.595], [8.596, 9.787, 22.324], [7.483, 4.271, 19.69], [4.507, 0.924, 20.689], [6.2, 8.036, 24.34], [9.382, 6.345, 18.474], [7.42, 8.694, 17.195], [0.947, 1.04, 24.339], [6.612, 9.481, 19.593], [0.375, 8.028, 18.946], [9.566, 9.736, 18.728], [3.393, 4.535, 24.282], [8.64, 1.031, 24.283], [9.54, 3.443, 13.802], [1.372, 5.01, 15.571], [0.734, 6.349, 14.979], [9.623, 8.123, 14.145], [3.462, 0.822, 14.051], [1.488, 0.609, 15.002], [4.489, 4.62, 20.647], [4.515, 8.731, 16.442], [0.49, 4.644, 16.767], [8.28, 6.854, 16.295], [9.843, 0.999, 20.608], [2.994, 0.33, 16.674], [4.634, 6.619, 15.489], [4.273, 10.151, 16.99], [4.17, 6.566, 18.534], [8.174, 5.207, 14.356], [6.7, 6.74, 19.65], [1.898, 2.758, 18.522], [2.032, 1.05, 20.368], [5.595, 4.736, 18.683], [9.041, 4.139, 11.797], [6.56, 3.552, 11.862]]}, "notes_on_the_results": {"known_limit": "Where our DFT code holds a lanthanide's 4f shell in the core, it uses pslibrary's PAW files with an added f projector. That projector was set by agreement with VASP, so a repeat in VASP isn't wholly independent. "}, "run_times": ["melt and quench of 2 cells with the learned potential PET-MAD, 64 runs (166 atoms): 2,978 to 6,451 s each on 4 vCPUs (AMD EPYC, Intel Xeon).", "r²SCAN relaxation in our DFT code, 128 runs (166 atoms): 169 to 1,270 s each on 16 vCPUs (AMD EPYC, Intel Xeon).", "HSE06 single point in our DFT code, 3 runs (166 atoms): 434 to 578 s each on 16 vCPUs (AMD EPYC)."]}